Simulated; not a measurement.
{"formula": "BaNiCuP2", "space_group": "I-4m2", "property": "relaxed structure and formation energy", "method": {"name": "r²SCAN", "program": "dft", "known_error": "On compounds other than oxides and halides in our tests, it missed measured formation enthalpies by 0.06 eV per atom and volumes by 1.6% on average. Its competing phases and elements may have used any of our builds. Put on one zero, their energies agreed within 0.13 meV per atom in nine of ten, but about one magnetic run in fifty ended in another state."}, "notes": ["A learned potential took the relaxation's first steps, and DFT finished it. No distortion of lower symmetry was looked for, except any that an order of spins or orbitals brings, so the crystal may be unstable against one.", "The hull is built from a list of measured and predicted phases of these elements, in the same method. Most of those were relaxed by a learned potential and then loosely by DFT, which in a few left the potential's cell as it was.", "In our tests the cohesive energies of 22 transition metals missed by 0.4 eV per atom on average, and a compound carries its elements' errors in proportion.", "The states at the Fermi level are averaged over about 0.1 eV.", "Our list of phases has no other structure of this formula, so none was compared."], "values": {"formation_energy_eV_per_atom": -0.742, "energy_above_hull_meV_per_atom": 35, "cohesive_energy_eV_per_atom": 4.21, "band_gap_eV": 0.0, "states_at_fermi_level_per_eV_per_atom": 0.59, "unenhanced_sommerfeld_coefficient_mJ_per_K2_per_mol_of_atoms": 1.4, "density_g_per_cm3": 5.67, "volume_Å3_per_atom": 18.82, "magnetic_order": "none", "dimensions_of_bonding": 3, "is_polar": false, "nearest_neighbours_Å": {"Cu–P": 2.28, "Ni–P": 2.28, "Ba–P": 3.37}, "neighbours": {"Ba": "8 P at 3.37 Å [BaP₈ cube; 2 more P at 4.10 Å]", "Ni": "4 P at 2.28 Å and 4 Cu at 2.81 Å [NiP₄ tetrahedron, angles 104 to 121°]", "Cu": "4 P at 2.28 Å and 4 Ni at 2.81 Å [CuP₄ tetrahedron, angles 104 to 121°]", "P": "2 Ni at 2.28 Å, 2 Cu at 2.28 Å and 4 Ba at 3.37 Å"}, "shortest_distances_of_other_pairs_Å": {"Ba–Ni": 3.58, "Ba–Cu": 3.58, "Ba–Ba": 3.98, "Ni–Ni": 3.98, "Cu–Cu": 3.98}, "lowest_mixture_of_other_formulas": [{"formula": "Ba2Cu3P4", "space_group": "Ibam", "share_of_atoms": 0.457, "formation_energy_eV_per_atom": -0.73, "structure_is_from": "the Materials Project"}, {"formula": "BaNi9P5", "space_group": "P6_3/mmc", "share_of_atoms": 0.333, "formation_energy_eV_per_atom": -0.716, "structure_is_from": "the Materials Project"}, {"formula": "BaCuP", "space_group": "P6_3/mmc", "share_of_atoms": 0.143, "formation_energy_eV_per_atom": -0.886, "structure_is_from": "the Materials Project"}, {"formula": "Ba3P4", "space_group": "Fdd2", "share_of_atoms": 0.067, "formation_energy_eV_per_atom": -1.173, "structure_is_from": "the Materials Project"}], "energy_above_that_mixture_meV_per_atom": 35}, "structure": {"cell": {"a": 3.976, "c": 11.908}, "sites": [["Ba", "2a", 0, 0, 0], ["Ni", "2c", 0, 0.5, 0.25], ["Cu", "2d", 0, 0.5, 0.75], ["P", "4e", 0, 0, 0.3443]], "relaxed_in": "r²SCAN", "before_relaxation": {"source": "a calculated one from the Alexandria database", "space_group": "I-4m2", "cell": {"a": 4.02, "c": 11.828}, "sites": [["Ba", "2a", 0, 0, 0], ["Ni", "2c", 0, 0.5, 0.25], ["Cu", "2d", 0, 0.5, 0.75], ["P", "4e", 0, 0, 0.3454]]}}, "notes_on_the_results": {"notes": ["Through its 8 P, Ba shares faces with 4 Ba, edges with 4 Ba, 4 Ni and 4 Cu, and corners with 8 Ni and 8 Cu. Through its 4 P, Ni shares edges with 4 Ba and 4 Cu, and corners with 8 Ba and 4 Ni (Ni–P–Ni 121°). Through its 4 P, Cu shares edges with 4 Ba and 4 Ni, and corners with 8 Ba and 4 Cu (Cu–P–Cu 121°).", "The formation energy is relative to bcc Ba, ferromagnetic fcc Ni, fcc Cu and black P (measured enthalpies usually start from red P or else from white P, which lies higher).", "No lower state came from starting with parallel or opposed spins."]}, "run_times": {"relaxation_and_ground_state": ["The learned potential PET-OMat, first guess at the structure, which DFT may not use (5 atoms): 8 s on 4 vCPUs (Intel Xeon).", "r²SCAN single point, 10 runs: from 8 s (5 atoms, 392 k-points, light settings) to 42 s (10 atoms, 200 k-points, spin-polarised, light settings) on 4 vCPUs (AMD EPYC), summing to 2.9 min.", "r²SCAN single point (10 atoms, 288 k-points, spin-polarised, light settings): 19 s on 16 vCPUs (AMD EPYC).", "r²SCAN relaxation, 2 runs (5 atoms): 16 s (400 k-points, 4 steps) and 23 s (972 k-points, 5 steps) on 4 vCPUs (AMD EPYC).", "r²SCAN single point with band energies (5 atoms, 512 k-points, bands at 210 k-points): 21 s on 4 vCPUs (AMD EPYC).", "Together these used 21 vCPU-minutes."]}}